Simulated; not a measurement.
{"formula": "NdPd2Si2", "space_group": "I4/mmm", "property": "optical response and colour of a metal", "method": {"name": "r²SCAN", "program": "our DFT code", "known_error": "In our tests on 21 metals, its reflectance near 633 nm missed the measured one by 4 percentage points in the median, but by 19 to 28 in copper, TiN and AuAl₂, and in an earlier test by 38 in VN."}, "notes": ["The spectrum is that of independent particles, without local fields or spin–orbit coupling. The free electrons' damping isn't calculated, but taken as 0.1 eV. The transitions between bands are smeared by 0.1 eV, and their lifetimes, which would smooth peaks and dips, are left out.", "A reflectance is a flat surface's at normal incidence, and the colour is that of its mirror reflection in daylight. They and ε are means over polarisations. The film is free-standing and has that mean ε, and the sunlight is AM1.5G. The sphere is far smaller than the wavelength, and a value for a range is a mean over photon energy.", "The 4f electrons of Nd are held in the core, so every transition from or to them is missing.", "The lowest plasmon is taken as the first energy at which ε₁ rises through zero with an ε₂ under 2, or under 5 if that zero is sharp. The strongest peak of energy loss can lie far higher. Over 8 eV ε₁ often grazes zero, so the plasmon can be many eV wide, and another zero could have counted. Its energy hasn't been tested against measurement.", "The remaining notes are on the crystal's structure and ground state.", "Nd is calculated as trivalent, with its 4f electrons held in the core, so their moment and levels are left out. Its PAW file is pslibrary's, regenerated with an added f projector that was set by agreement with VASP."], "caution": "The crystal's structure or ground state is in some doubt; see the notes after the results.", "structure": {"cell": {"a": 4.223, "c": 9.918}, "sites": [["Nd", "2a", 0, 0, 0], ["Pd", "4d", 0, 0.5, 0.25], ["Si", "4e", 0, 0, 0.38]], "relaxed_in": "r²SCAN", "starting_structure": "a calculated one from the Materials Project"}, "values": {"unscreened_plasma_energy_of_free_electrons_eV": 5.54, "least_unscreened_plasma_energy_over_polarisations_eV": 4.78, "polarisation_of_plasmon_and_onset": "along c", "lowest_plasmon_eV": 14.55, "interband_onset_eV": null, "reflectance_percent": {"450 nm": 35, "550 nm": 49, "633 nm": 55, "650 nm": 57}, "permittivity_at_633_nm": {"ε1": -4.2, "ε2": 9.2}, "interband_ε2": {"0.5 eV": 37, "0.75 eV": 39, "1 eV": 27, "1.25 eV": 19, "1.5 eV": 13, "2 eV": 8.9, "3 eV": 7.6, "5 eV": 7.5}, "plasmonic_quality_−ε1/ε2_at_633_nm": 0.46, "colour_CIELAB": {"L*": 76, "a*": 1, "b*": 15, "C*": 15}, "sunlight_absorbed_by_an_opaque_piece_percent": 40, "daylight_through_a_10_nm_film_percent": 46, "width_of_hyperbolic_range_eV": 0.0, "absorption_of_a_small_sphere_in_water_um2_per_um3": {"400 to 700 nm": 27, "700 to 1350 nm": 6.1}, "mean_interband_ε2_from_800_to_2500_nm": 27}, "ground_state": {"method": "r²SCAN", "program": "our DFT code", "energy_above_hull_meV_per_atom": 0, "magnetic_order_without_4f_moments": "none"}, "notes_on_the_results": {"notes": ["The free electrons' plasma energy is 5.54 eV (4.8 across c and 6.8 along c). The plasmon is given for light polarised along c, where the crystal conducts best. That polarisation's ε₁ first rises through zero at 2.75 eV, but with an ε₂ of 4.2 that is too damped to count as a plasmon. With such a loss a zero counts only if its width is under a fifth of its energy, and this one's width is 0.99 eV. The lowest zero that is sharp, or has little loss, is the plasmon at 14.55 eV.", "For light polarised along c, the ε₂ of the transitions between bands is already over 1 at 0.3 eV, the lowest energy that is looked at, so no onset is given. A clear window, in which it stays under 1 just above the plasmon, is looked for only where the plasmon lies under 5 eV.", "At 633 nm, by axis, ε is −1.3 + 10i across c and −10 + 6.9i along c. Depending on the polarisation, it reflects 46% across c and 73% along c, a contrast of 28 points by the unrounded values.", "Between 0.5 and 5 eV, a small sphere of it in water absorbs with its most prominent peak at 2.46 eV, where its cross-section for each volume is 36 μm² per μm³ and ε is −3.2 + 3.7i for the polarisation that absorbs most. By 5 eV that cross-section has risen further, to 47. The sphere's plasmon needs ε₁ near −3.5 and a small ε₂.", "From 2.20 eV to 2.74 eV, ε₁ is negative for one polarisation and positive for another, and that is the widest of several such stretches. But to count as hyperbolic it has to be larger in size than ε₂ in both, and no such range is 0.05 eV wide. Within that stretch it comes nearest at 2.44 eV, where ε is 2.6 + 10i across c and −3.5 + 3.7i along c.", "The remaining notes are on the crystal's structure and ground state.", "Learned potentials relaxed some other structures of this formula and put them higher, and DFT didn't calculate them, so one may still be lower."]}, "run_times": {"this_property": ["Our DFT code, r²SCAN single point with independent-particle optics (5 atoms, 600 k-points, 42 empty bands): 2.6 min on 4 vCPUs (AMD EPYC)."]}}